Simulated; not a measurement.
{"formula": "TaS3", "space_group": "P2_1/m", "property": "one free layer's structure and bands, and the energy to peel it off the crystal", "method": {"name": "r²SCAN+rVV10", "program": "dft", "known_error": "In our tests its exfoliation energies lay within the wide scatter of measurements for three crystals and 35% under the one measurement for a fourth, and of gapless layers only graphene has been compared, whose work function it put 0.3 eV too low."}, "notes": ["The layer's values leave out spin–orbit coupling.", "The shortest contact between the crystal's layers is S–S.", "The layer was relaxed with about 14 Å of vacuum between its images, keeping its symmetry, and wasn't tested for distortions or unstable vibrations. Its cell is converged to about 0.3% by its stress, with any steps made between relaxations in fixed cells.", "The space group and the ground state are the bulk crystal's, as are the sizes of the errors in the later notes, though their warnings about the method hold for the layer too."], "structure": {"free_layer": {"layer_group_in_its_standard_setting": "p2_1/m11", "cell": {"a": 3.35, "b": 14.9, "gamma": 90.0}, "columns": ["element", "x", "y", "height_Å"], "atoms": [["Ta", 0.25, 0.0029, -1.826], ["Ta", 0.75, 0.745, -1.692], ["Ta", 0.75, 0.4127, -1.298], ["Ta", 0.25, 0.5873, 1.298], ["Ta", 0.25, 0.255, 1.692], ["Ta", 0.75, 0.9971, 1.826], ["S", 0.75, 0.0186, -3.693], ["S", 0.25, 0.4738, -2.946], ["S", 0.25, 0.6569, -2.936], ["S", 0.25, 0.8454, -2.843], ["S", 0.25, 0.3316, -2.727], ["S", 0.75, 0.1247, -2.35], ["S", 0.75, 0.5782, -0.541], ["S", 0.75, 0.9183, -0.489], ["S", 0.75, 0.2565, -0.192], ["S", 0.25, 0.7435, 0.192], ["S", 0.25, 0.0817, 0.489], ["S", 0.25, 0.4218, 0.541], ["S", 0.25, 0.8753, 2.35], ["S", 0.75, 0.6684, 2.727], ["S", 0.75, 0.1546, 2.843], ["S", 0.75, 0.3431, 2.936], ["S", 0.75, 0.5262, 2.946], ["S", 0.25, 0.9814, 3.693]], "relaxed_in": "r²SCAN+rVV10"}, "bulk_crystal": {"cell": {"a": 9.56, "b": 3.349, "c": 14.738, "beta": 107.66}, "sites": [["Ta", "2e", 0.024, 0.25, 0.3815], ["Ta", "2e", 0.339, 0.25, 0.0409], ["Ta", "2e", 0.3947, 0.25, 0.7023], ["S", "2e", 0.1265, 0.25, 0.5642], ["S", "2e", 0.4051, 0.25, 0.2238], ["S", "2e", 0.4612, 0.25, 0.9062], ["S", "2e", 0.5845, 0.25, 0.4158], ["S", "2e", 0.7705, 0.25, 0.2536], ["S", "2e", 0.7718, 0.25, 0.5997], ["S", "2e", 0.8251, 0.25, 0.0693], ["S", "2e", 0.8398, 0.25, 0.9315], ["S", "2e", 0.9344, 0.25, 0.7343]], "relaxed_in": "r²SCAN+rVV10", "starting_structure": "a measured one from the Crystallography Open Database"}}, "values": {"exfoliation_energy_meV_per_Å2": 23.6, "exfoliation_energy_meV_per_atom": 49, "layer_band_gap_eV": 0.0, "layer_states_at_fermi_level_per_eV_per_atom": 0.1, "layer_work_function_eV": 4.89, "layer_magnetic_order": "none", "layer_thickness_between_outermost_nuclei_Å": 7.39, "layer_strain_when_freed_percent": {"least": -0.3, "greatest": 0.0}, "layer_spacing_in_the_crystal_Å": 8.99, "shortest_contact_between_layers_Å": 3.3}, "ground_state": {"method": "r²SCAN+rVV10", "program": "dft", "energy_above_hull_meV_per_atom": 0, "magnetic_order": "none"}, "run_times": {"this_property": ["r²SCAN+rVV10 single point, 15 runs (24 atoms): from 29 s (544 k-points) to 3.6 min (68 k-points, spin-polarised, cell with vacuum) on 16 vCPUs, summing to 23 min.", "r²SCAN+rVV10 relaxation in a fixed cell, 4 runs (24 atoms, 68 k-points, cell with vacuum): from 1.7 min (5 steps) to 5.9 min (7 steps) on 16 vCPUs (AMD EPYC), summing to 17 min.", "r²SCAN+rVV10 single point with band energies (24 atoms, 68 k-points, bands at 94 k-points, cell with vacuum): 2.1 min on 16 vCPUs (AMD EPYC).", "Together these used 11 vCPU-hours."]}}